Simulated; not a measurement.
{"formula": "C2H6TeI2", "space_group": "C2/c", "property": "orbital make-up of the electronic states", "method": {"name": "r²SCAN+rVV10, with Löwdin's projections of the states", "program": "our DFT code", "known_error": "In our tests on 61 crystals, our DFT code and VASP agreed within 0.05 eV on a centre and 1 point on a share nine times in ten, but another choice of orbitals often changes a share by 10 to 60% of itself, and typically moves a centre by 0.1 eV, or by 0.3 for an early metal's d and 0.7 for a metal's p."}, "notes": ["Our DFT code projects the states on free atoms' orbitals, made orthogonal by Löwdin's method, and our own script averages over energy, so counts and shares are approximate.", "A shell's centre is the mean energy of the middle 80% of its filled states, over all its element's atoms, and its marks are the means around their 10% and 90% points. Its count includes its share of the bonds, so a formally empty shell has one too.", "Energies are from the valence-band top, and states are counted down to −12 eV, or −17 for C 2p, Te 5s, Te 5p and I 5p. A shell may have gaps between its marks, so its centre is a mean and needn't be a level. Weight in a distant band can pull a mark far out, and the centre too.", "The shares of the highest filled and the lowest empty state are means over any states that are degenerate with them. Those within 0.3 eV can differ, since a flatter band nearby can outweigh that state.", "The rest of the states lies in shells that aren't named, such as most elements' outer s, or in no orbital, as between the atoms.", "These states are calculated without spin–orbit coupling, which would split I 5p and Te 5p.", "The remaining notes are on the crystal's structure and ground state.", "With spin–orbit coupling a gap in r²SCAN+rVV10 is usually too narrow, so it needn't be nearer the real one than the gap without."], "caution": "The crystal's structure or ground state is in some doubt; see the notes after the results.", "structure": {"cell": {"a": 7.226, "b": 15.321, "c": 7.258, "beta": 96.48}, "sites": [["C", "8f", 0.1607, 0.1774, 0.1183], ["H", "8f", 0.0749, 0.2007, -0.0044], ["H", "8f", 0.1971, 0.2295, 0.2175], ["H", "8f", 0.2161, 0.3569, 0.9176], ["Te", "4e", 0, 0.0841, 0.25], ["I", "8f", 0.2069, 0.4094, 0.4345]], "relaxed_in": "r²SCAN+rVV10", "starting_structure": "a measured one from the Crystallography Open Database"}, "values": {"filled_shells": {"C 2p": {"electrons_per_atom": 3.5, "centre_eV": null, "lower_mark_eV": null, "upper_mark_eV": -3.0}, "H 1s": {"electrons_per_atom": 0.6, "centre_eV": -5.48, "lower_mark_eV": -8.0, "upper_mark_eV": -3.5}, "Te 5s": {"electrons_per_atom": 1.8, "centre_eV": -11.25, "lower_mark_eV": -14.7, "upper_mark_eV": -4.8}, "Te 5p": {"electrons_per_atom": 3.2, "centre_eV": null, "lower_mark_eV": null, "upper_mark_eV": -2.3}, "I 5p": {"electrons_per_atom": 5.4, "centre_eV": -1.2, "lower_mark_eV": -3.2, "upper_mark_eV": -0.5}}, "shares_within_0.3_eV_of_the_valence_band_top_percent": {"I 5p": 80, "Te 5p": 9, "Te 5s": 7, "C 2p": 3, "H 1s": 1, "the rest": 1}, "shares_within_0.3_eV_of_the_conduction_band_bottom_percent": {"Te 5p": 49, "I 5p": 41, "H 1s": 3, "the rest": 7}, "shares_of_the_highest_filled_state_percent": {"I 5p": 82, "Te 5p": 8, "Te 5s": 7, "C 2p": 1, "the rest": 1}, "shares_of_the_lowest_empty_state_percent": {"Te 5p": 49, "I 5p": 40, "H 1s": 3, "the rest": 8}}, "ground_state": {"method": "r²SCAN+rVV10", "program": "our DFT code", "energy_above_hull_meV_per_atom": 57, "magnetic_order": "none"}, "notes_on_the_results": {"notes": ["Part of C 2p lies far down, among the s bands, which pull its lower mark down to −6.8 eV, and can pull its centre too, which comes out at −5.14 eV, so neither is given as a value.", "Part of Te 5p lies far down, among the s bands, which pull its lower mark down to −9.6 eV, and can pull its centre too, which comes out at −3.94 eV, so neither is given as a value.", "The remaining notes are on the crystal's structure and ground state.", "In our tests on crystals of molecules, so narrow a gap in r²SCAN+rVV10 was typically 25 to 40% narrower than HSE06's, which may itself be too narrow."]}, "run_times": {"this_property": ["Our DFT code, r²SCAN+rVV10 single point with density of states (22 atoms, 4×4×4 k-mesh, 648-point k-mesh for the density of states): 29 s on 16 vCPUs (AMD EPYC)."]}}